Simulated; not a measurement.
{"formula": "Y3Co2Ge3", "space_group": "Cmcm", "property": "surface energy and work function", "of": {"face": "(1 0 0)", "termination": "Y3Co2Ge3, with Y3Co2Ge3 at 2.10 Å beneath it as cut"}, "method": {"name": "r²SCAN on a slab", "program": "dft", "known_error": "In our r²SCAN tests on four faces of Fe and Ni, work functions were 0.25 to 1.0 eV too low, and Fe's mean surface energy matched measurement; other magnets' are untested."}, "notes": ["The slab was started in the crystal's magnetic order, and no other was tried at the face.", "The surface stress is rough: in our test on one face of a metal, it went from 0.8 to 1.9 N/m with the mesh and the thickness.", "The moments are sizes, for each element's outermost atoms, however deep those lie. Each is within a sphere whose radius is about 0.4 of its atom's shortest bond, so a change in that bond at the face changes the value by that alone.", "The cut breaks 19.2 Y–Ge (2.94 to 3.16 Å), 11.0 Y–Co (3.02 to 3.19 Å), 5.5 Co–Ge (2.38 Å) and 5.5 Y–Y (3.68 Å) bonds per nm², for the two new faces together.", "The slab is bare and stoichiometric. A learned potential (PET-OMat) chose its cut and starting positions, from which r²SCAN relaxed it. A reconstruction may have been missed, and no other thickness was tried.", "The remaining notes are on the crystal's structure and ground state.", "r²SCAN puts the magnetic metals Cr, Fe and Co too low in energy beside many of their compounds, so one that has been made can seem unstable, most of all where that element is among its competing phases.", "r²SCAN can give a metal moments that are too large, or that the real one lacks, and can choose the wrong order."], "values": {"surface_energy_J_per_m2": 1.65, "work_function_eV": 3.87, "tensile_surface_stress_averaged_over_directions_N_per_m": 1.2, "outer_atoms_move_out_from_slab_middle_A": {"Y": -0.03, "Co": -0.07, "Ge": {"least": -0.1, "greatest": 0.09}}, "moment_within_spheres_of_topmost_atoms_μB": {"Co": 1.77}, "their_moment_within_spheres_in_the_crystal_μB": {"Co": 1.32}}, "structure": {"cell": {"a": 4.191, "b": 10.47, "c": 13.938}, "sites": [["Y", "4c", 0, 0.1367, 0.25], ["Y", "8f", 0, 0.4157, 0.1096], ["Co", "8f", 0, 0.29, 0.5867], ["Ge", "4c", 0, 0.8336, 0.25], ["Ge", "8f", 0, 0.122, 0.0411]], "relaxed_in": "r²SCAN", "starting_structure": "a calculated one from the Materials Cloud three-dimensional crystals database, as copied in the data set Massive Atomic Diversity", "slab": {"atoms": 96, "thickness_A": 12.6, "surface_cell": {"a": 10.47, "b": 13.94, "gamma": 90.0}}}, "ground_state": {"method": "r²SCAN", "program": "dft", "energy_above_hull_meV_per_atom": 11, "magnetic_order": "antiferromagnetic"}, "run_times": {"this_property": ["The learned potential PET-OMat, first guess at the structure, which DFT may not use (32 atoms): 7 s on 4 vCPUs (Intel Xeon).", "The learned potential PET-OMat, screening and relaxations of candidate slabs, 3 runs (at most 96 atoms): from 47 s (1 face) to 2.8 min (8 faces) on 16 vCPUs, summing to 4.5 min.", "r²SCAN relaxation in a fixed cell, 3 runs (spin-polarised, cell with vacuum): from 61 s (32 atoms, 27 k-points, 5 steps) to 6.7 min (96 atoms, 12 k-points, 7 steps) on 16 vCPUs (AMD EPYC), summing to 9.7 min.", "r²SCAN single point, 6 runs (spin-polarised): from 94 s (32 atoms, 78 k-points, cell with vacuum) to 10 min (96 atoms, 24 k-points, cell with vacuum) on 16 vCPUs, summing to 20 min.", "Together these used 9.0 vCPU-hours.", "These runs were for 3 cuts of its faces together."]}}